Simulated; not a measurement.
{"formula": "UP2O7", "space_group": "P1", "property": "orbital make-up of the electronic states", "method": {"name": "r²SCAN+U (U = 1 eV on uranium), with Löwdin's projections of the states", "program": "dft", "known_error": "We haven't tested it with a U on an f shell, and without a U another choice of orbitals often changes a share by 10 to 60% of itself, and typically moves a centre by 0.1 eV, or by 0.3 for an early metal's d and 0.7 for a metal's p."}, "notes": ["The DFT code projects the states on free atoms' orbitals, made orthogonal by Löwdin's method, and our own script averages over energy, so counts and shares are approximate.", "A shell's centre is the mean energy of the middle 80% of its filled states, over all its element's atoms, and its marks are the means around their 10% and 90% points. Its count includes its share of the bonds, so a formally empty shell has one too.", "Energies are from the valence-band top, and states are counted down to −12 eV. A shell may have gaps between its marks, so its centre is a mean and needn't be a level. Weight in a distant band can pull a mark far out, and the centre too.", "The U lowers the filled states of the shell that it acts on and raises the empty ones, so these figures depend on its size.", "In reality the 5f states of U are much changed by spin–orbit coupling and by correlation, which are left out, so their figures are only a rough guide.", "The shares of the highest filled and the lowest empty state are means over any states that are degenerate with them. Those within 0.3 eV can differ, since a flatter band nearby can outweigh that state.", "The rest of the states lies in shells that aren't named, such as most elements' outer s, or in no orbital, as between the atoms. Most metals' empty p shells aren't projected on, so their neighbours' counts and shares take in part of that weight.", "The d shell of U is wide enough to take in part of the neighbours' states, so its weight in the filled states can be too high.", "The remaining notes are on the crystal's structure and ground state.", "The ground state's moments on uranium are the spins alone, without the orbital moments that spin–orbit coupling brings. The real moments on uranium, and their order, may be quite different, or they may vanish.", "In our tests on UO₂, CeO₂ and CeF₃, the gap in r²SCAN+U was about 1 to 3 eV too narrow (against the measured gaps in Chen and Kaltsoyannis, J. Phys. Chem. C 126, 11426, 2022; Lukens et al., Chemical Science, 2023; and Itoh et al., Journal of Luminescence, 2009).", "With spin–orbit coupling a gap in r²SCAN+U is usually too narrow, so it needn't be nearer the real one than the gap without.", "r²SCAN+U can choose the wrong magnetic order, or give one to a crystal that really has none."], "caution": "Some of these results are doubtful; see the notes after them.", "values": {"filled_shells": {"U 6d": {"electrons_per_atom": 1.4, "centre_eV": -5.69, "lower_mark_eV": -8.7, "upper_mark_eV": -3.0}, "U 5f": {"electrons_per_atom": 2.6, "centre_eV": -1.04, "lower_mark_eV": -5.2, "upper_mark_eV": -0.1}, "P 3p": {"electrons_per_atom": 1.0, "centre_eV": -7.0, "lower_mark_eV": -10.7, "upper_mark_eV": -4.3}, "O 2p": {"electrons_per_atom": 4.9, "centre_eV": -4.56, "lower_mark_eV": -8.2, "upper_mark_eV": -2.5}}, "shares_within_0.3_eV_of_the_valence_band_top_percent": {"U 5f": 91, "O 2p": 7, "the rest": 2}, "shares_within_0.3_eV_of_the_conduction_band_bottom_percent": {"U 5f": 90, "O 2p": 6, "P 3p": 1, "the rest": 4}, "shares_of_the_highest_filled_state_percent": {"U 5f": 86, "O 2p": 12, "the rest": 1}, "shares_of_the_lowest_empty_state_percent": {"U 5f": 91, "O 2p": 3, "P 3p": 1, "the rest": 4}, "other_spins_edge_below_the_valence_band_top_eV": 2.17, "other_spins_edge_above_the_conduction_band_bottom_eV": 0.83, "top_and_bottom_have_opposite_spins": false}, "structure": {"cell": {"a": 8.863, "b": 8.692, "c": 8.685, "alpha": 89.96, "beta": 90.4, "gamma": 89.57}, "sites": [["U", "1a", 0, 0, 0], ["U", "1a", -0.033, 0.4707, 0.4957], ["U", "1a", 0.4682, 0.501, 0.9972], ["U", "1a", 0.5059, 0.9711, 0.5011], ["P", "1a", 0.0699, 0.5909, 0.0978], ["P", "1a", 0.1035, 0.0765, 0.4052], ["P", "1a", 0.3685, 0.5788, 0.5913], ["P", "1a", 0.3967, 0.0929, 0.8991], ["P", "1a", 0.6006, 0.8953, 0.0961], ["P", "1a", 0.5701, 0.3775, 0.3966], ["P", "1a", 0.8691, 0.3958, 0.8994], ["P", "1a", 0.9017, 0.8773, 0.6007], ["O", "1a", -0.0276, 0.5352, 0.9537], ["O", "1a", 0.0037, 0.5242, 0.2436], ["O", "1a", 0.0788, 0.078, 0.2326], ["O", "1a", 0.0578, 0.7647, 0.0905], ["O", "1a", 0.0455, 0.223, 0.4795], ["O", "1a", 0.2361, 0.0402, 0.9235], ["O", "1a", 0.2066, 0.5446, 0.5458], ["O", "1a", 0.2299, 0.5351, 0.072], ["O", "1a", 0.2661, 0.0413, 0.449], ["O", "1a", 0.4274, 0.7242, 0.5169], ["O", "1a", 0.4085, 0.2664, 0.9084], ["O", "1a", 0.3915, 0.5811, 0.7642], ["O", "1a", 0.464, 0.0264, 0.7533], ["O", "1a", 0.4923, 0.0334, 0.0441], ["O", "1a", 0.4672, 0.4357, 0.5348], ["O", "1a", 0.5432, 0.7478, 0.0246], ["O", "1a", 0.5012, 0.432, 0.2459], ["O", "1a", 0.5682, 0.2041, 0.4135], ["O", "1a", 0.5878, 0.8932, 0.2699], ["O", "1a", 0.7468, 0.9486, 0.5766], ["O", "1a", 0.709, 0.4364, 0.9457], ["O", "1a", 0.7581, 0.9359, 0.0431], ["O", "1a", 0.7264, 0.4425, 0.4215], ["O", "1a", 0.8882, 0.392, 0.7264], ["O", "1a", 0.9261, 0.249, 0.9746], ["O", "1a", 0.9712, 0.9256, 0.7528], ["O", "1a", 0.8995, 0.7044, 0.5802], ["O", "1a", 1.0066, -0.0653, 0.4644]], "relaxed_in": "r²SCAN+U (U = 1 eV on uranium)", "starting_structure": "a calculated one from the Materials Project"}, "ground_state": {"method": "r²SCAN+U", "program": "dft", "energy_above_hull_meV_per_atom": 12, "magnetic_order": "ferromagnetic", "kind_of_order_is_decided_in_this_method": false}, "notes_on_the_results": {"notes": ["What a shell has below the lowest energy that is counted, as in the 2s bands of N, O and F, is left out, so its count can be short. That limit may run through a band here, so the marks and centres of P 3p may depend on it.", "The remaining notes are on the crystal's structure and ground state.", "The crystal's relaxation moved far from the starting structure.", "The crystal lies 12 meV per atom above another structure of this formula, one from the Materials Project in space group Pna2_1.", "The magnetic order is undecided, since the lowest states are too close to rank with confidence.", "The gap depends on the order: in r²SCAN+U and on the same k-points, another state, with opposed spins and no net moment, has a gap that is 0.07 eV wider.", "The electrons with a U may settle in several states, and this is the lowest that a search found in this cell.", "The ground state's band edges weren't searched for again with spin–orbit coupling, so its gap with that may be too wide."]}, "run_times": {"this_property": ["r²SCAN+U single point with density of states (40 atoms, 3×3×3 k-mesh, 7×7×7 k-mesh for the density of states, spin-polarised): 15 min on 16 vCPUs (AMD EPYC)."]}}